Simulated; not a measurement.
{"formula": "BaPd4Zn8", "space_group": "I4/mmm", "property": "relaxed structure and formation energy", "method": {"name": "r²SCAN", "program": "dft", "known_error": "On alloys and other crystals with few anions or none in our tests, it missed measured formation enthalpies by 0.05 eV per atom and volumes by 1.5% on average. Its competing phases and elements may have used any of our builds. Put on one zero, their energies agreed within 0.13 meV per atom in nine of ten, but about one magnetic run in fifty ended in another state."}, "notes": ["A learned potential took the relaxation's first steps, and DFT finished it. No distortion of lower symmetry was looked for, except any that an order of spins or orbitals brings, so the crystal may be unstable against one.", "The hull is built from a list of measured and predicted phases of these elements, in the same method. Most of those were relaxed by a learned potential and then loosely by DFT, which in a few left the potential's cell as it was.", "In our tests the cohesive energies of 22 transition metals missed by 0.4 eV per atom on average, and a compound carries its elements' errors in proportion.", "The states at the Fermi level are averaged over about 0.1 eV.", "A label such as Zn1 counts that element's sites, in the structure's order.", "The formation energy is relative to bcc Ba, fcc Pd (ferromagnetic in r²SCAN, unlike the real metal; the moments lower that metal by about 10 meV per Pd atom) and hcp Zn.", "Our list of phases has no other structure of this formula, so none was compared."], "structure": {"cell": {"a": 8.92, "c": 5.453}, "sites": [["Ba", "2a", 0, 0, 0], ["Pd", "8f", 0.25, 0.25, 0.25], ["Zn", "8i", 0.3543, 0, 0], ["Zn", "8j", 0.2627, 0.5, 0]], "relaxed_in": "r²SCAN", "before_relaxation": {"source": "a guess, made by putting other elements into a known structure and scaling its cell", "space_group": "I4/mmm", "cell": {"a": 9.048, "c": 5.375}, "sites": [["Ba", "2a", 0, 0, 0], ["Pd", "8f", 0.25, 0.25, 0.25], ["Zn", "8i", 0.3443, 0, 0], ["Zn", "8j", 0.2763, 0.5, 0]]}}, "values": {"formation_energy_eV_per_atom": -0.388, "energy_above_hull_meV_per_atom": 91, "cohesive_energy_eV_per_atom": 2.71, "band_gap_eV": 0.0, "states_at_fermi_level_per_eV_per_atom": 0.39, "unenhanced_sommerfeld_coefficient_mJ_per_K2_per_mol_of_atoms": 0.93, "density_g_per_cm3": 8.31, "volume_Å3_per_atom": 16.69, "magnetic_order": "none", "dimensions_of_bonding": 3, "is_polar": false, "nearest_neighbours_Å": {"Zn–Zn": 2.6, "Pd–Zn": 2.62, "Ba–Zn": 3.16}, "neighbours": {"Ba": "12 Zn (4 at 3.16 and 8 at 3.45 Å) and 8 Pd at 3.44 Å", "Pd": "8 Zn (4 at 2.62 and 4 at 2.77 Å), 2 Pd at 2.73 Å and 2 Ba at 3.44 Å [icosahedron]", "Zn1": "9 Zn (5 at 2.60 to 2.92 and 4 at 3.29 Å), 4 Pd at 2.77 Å and 1 Ba at 3.16 Å", "Zn2": "4 Pd at 2.62 Å, 6 Zn (2 at 2.68, 2 at 2.92 and 2 at 2.99 Å) and 2 Ba at 3.45 Å [distorted icosahedron]"}, "lowest_mixture_of_other_formulas": [{"formula": "BaPd4Zn9", "space_group": "I4/mcm", "share_of_atoms": 0.897, "formation_energy_eV_per_atom": -0.461, "structure_is_by_analogy": true}, {"formula": "BaPd3Zn2", "space_group": "P6/mmm", "share_of_atoms": 0.077, "formation_energy_eV_per_atom": -0.656, "structure_is_from": "Alexandria"}, {"formula": "PdZn", "space_group": "P4/mmm", "share_of_atoms": 0.026, "formation_energy_eV_per_atom": -0.596, "structure_is_from": "the Materials Project"}], "energy_above_that_mixture_meV_per_atom": 91}, "notes_on_the_results": {"notes": ["No lower state came from starting with parallel or opposed spins."]}, "run_times": {"relaxation_and_ground_state": ["The learned potential PET-MAD, first guess at the structure, which DFT may not use (13 atoms): 11 s on 4 vCPUs (AMD EPYC).", "r²SCAN single point, 8 runs (13 atoms): from 10 s (192 k-points, light settings) to 36 s (160 k-points, spin-polarised, light settings) on 4 vCPUs, summing to 2.5 min.", "r²SCAN single point, 4 runs (spin-polarised, light settings): from 8 s (26 atoms, 80 k-points) to 21 s (26 atoms, 96 k-points) on 16 vCPUs, summing to 53 s.", "r²SCAN relaxation, 2 runs (13 atoms): 12 s (384 k-points, 4 steps) and 24 s (180 k-points, 5 steps) on 16 vCPUs (Intel Xeon).", "r²SCAN single point with band energies (13 atoms, 256 k-points, bands at 139 k-points): 19 s on 16 vCPUs (Intel Xeon).", "Together these used 39 vCPU-minutes."]}}